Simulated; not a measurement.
{"formula": "Zr2Pt2GaSb", "space_group": "I-42d", "property": "point defect", "of": {"defect": "N on Sb's site"}, "method": {"name": "HSE06 supercell at one k-point, with the atoms held where r²SCAN left them after a search in PBEsol, and corrected for its size", "program": "VASP 6.6.1, with our DFT code for the band gap and the permittivities, and pydefect 0.10.1 for the correction"}, "notes": ["The remaining notes are on the crystal's structure and ground state.", "In an intermetallic compound, boride, carbide or silicide of a transition metal, the gap in r²SCAN can be too wide as well as too narrow.", "With spin–orbit coupling a gap in r²SCAN is usually too narrow, so it needn't be nearer the real one than the gap without."], "caution": "Some of these results are doubtful; see the notes after them.", "structure": {"cell": {"a": 6.292, "c": 12.567}, "sites": [["Zr", "8c", 0, 0, 0.2446], ["Pt", "8d", 0.2443, 0.25, 0.125], ["Ga", "4a", 0, 0, 0], ["Sb", "4b", 0, 0, 0.5]], "relaxed_in": "r²SCAN", "starting_structure": "a calculated one from the Open Quantum Materials Database"}, "values": {"host_band_gap_eV": 1.4, "stable_charges": null, "transition_levels": [{"charges": "+1/0", "above_valence_band_eV": null, "below_conduction_band_eV": null}, {"charges": "0/-1", "above_valence_band_eV": 0.79, "below_conduction_band_eV": 0.61}, {"charges": "-1/-2", "above_valence_band_eV": 1.1, "below_conduction_band_eV": 0.3}, {"charges": "-2/-3", "above_valence_band_eV": 1.21, "below_conduction_band_eV": 0.19}, {"charges": "-3/-4", "above_valence_band_eV": 1.34, "below_conduction_band_eV": 0.06}]}, "ground_state": {"method": "r²SCAN", "program": "our DFT code", "energy_above_hull_meV_per_atom": 0, "magnetic_order": "none"}, "notes_on_the_results": {"notes": ["Charges from +2 to −4 were calculated, in a supercell of 60 atoms whose images lie 11.8 Å apart. There, at one mean-value k-point, away from Γ, VASP relaxed 34 defect structures with PBEsol, and then, with r²SCAN, the best at each charge that the defect held. A relaxation stops, often at its first step in the second functional, once it is predicted to gain under 4 meV more in the first or 8 meV in the second, and that gain is counted. One that runs out of steps may have up to 50 meV left. The size correction (after Kumagai and Oba) uses a static permittivity of 20.", "VASP then ran HSE06 on six of the defect's structures and on the perfect cell, with the atoms held. Those are the states that were stable in r²SCAN or might become so, and the hybrid hasn't tested any other charge. The valence-band top is the perfect cell's highest level, moved by r²SCAN's step from its k-point to the true top, and the gap of 1.4 eV is HSE06's by our DFT code. These values leave out spin–orbit coupling, which narrows the ground state's gap by 0.13 eV.", "A carrier is widely spread in the hybrid. In so small a cell its exchange with itself and the size correction then make its level too deep, so that isn't settled.", "As the Fermi level rises through the gap, the defect's charge seems to go from +1 to 0, then −1, then −2, then −3, then −4. (+1/0) isn't settled, and came out 0.17 eV above the valence-band top and 1.23 eV below the conduction-band bottom. (0/−1) lies 0.79 eV above the valence-band top and 0.61 eV below the conduction-band bottom. (−1/−2) lies 1.10 eV above the valence-band top and 0.30 eV below the conduction-band bottom. (−2/−3) lies 1.21 eV above the valence-band top and 0.19 eV below the conduction-band bottom. (−3/−4) lies 1.34 eV above the valence-band top and 0.06 eV below the conduction-band bottom.", "Counting from the valence-band top, the study from r²SCAN's energies, in the same gap, has (0/−1) at 0.78 eV; (−1/−2) at 1.09 eV; (−2/−3) at 1.17 eV; (−3/−4) at 1.35 eV.", "At a charge of 0, it has 1 Pt at 2.03 Å, 2 Zr at 2.07 Å and 1 Ga at 2.21 Å, where Sb had 4 Pt at 2.74 Å and 6 Zr at 3.15 to 3.21 Å (of which 4 Zr are now 3.83 to 5.21 Å away and 3 Pt are now 3.59 to 4.88 Å away), and lies 2.4 Å off the site. At a charge of −1, with one unpaired electron and 51% of the atoms' spin on three Zr and one Pt, it has 1 Pt at 2.03 Å, 2 Zr at 2.06 to 2.09 Å and 1 Ga at 2.21 Å, where Sb had 4 Pt at 2.74 Å and 6 Zr at 3.15 to 3.21 Å (of which 4 Zr are now 3.73 to 5.18 Å away and 3 Pt are now 3.60 to 4.86 Å away), and lies 2.3 Å off the site. At a charge of +1, with one unpaired electron and 59% of the atoms' spin on seven Zr and one Pt, it has 1 Pt at 2.03 Å, 2 Zr at 2.08 Å and 1 Ga at 2.18 Å, where Sb had 4 Pt at 2.74 Å and 6 Zr at 3.15 to 3.21 Å (of which 4 Zr are now 3.86 to 5.23 Å away and 3 Pt are now 3.62 to 4.92 Å away), and lies 2.4 Å off the site. At a charge of −2, it has 1 Pt at 2.03 Å, 2 Zr at 2.06 to 2.09 Å and 1 Ga at 2.22 Å, where Sb had 4 Pt at 2.74 Å and 6 Zr at 3.15 to 3.21 Å (of which 4 Zr are now 3.62 to 5.15 Å away and 3 Pt are now 3.59 to 4.85 Å away), and lies 2.3 Å off the site. At a charge of −3, with one unpaired electron and 64% of the atoms' spin on five Zr and one Pt, it has 3 Zr at 2.06 to 2.20 Å and 1 Pt at 2.28 Å, where Sb had 4 Pt at 2.74 Å and 6 Zr at 3.15 to 3.21 Å (of which 3 Zr are now 3.92 to 4.55 Å away and 3 Pt are now 3.17 to 4.33 Å away), and lies 1.7 Å off the site, and one Zr atom has moved 1.0 Å towards the defect's site.", "At a charge of +1 a carrier has a wide orbital, which in so small a cell gains up to 0.11 eV too much by exchange with itself, so it may be bound that much less.", "That near the conduction-band bottom, and at so high a charge, (−1/−2), (−2/−3) and (−3/−4) may not lie in the gap at all, given the error of the correction for the cell's size.", "At a charge of 0, −1, +1 and −2 it has moved so far that it is really an interstitial beside a vacancy. An electron that might trap itself beside it wasn't sought. Only the nearest neighbours are listed, so longer bonds may be left out.", "The charges −2 and −3 are stable by 0.07 eV at most, which is within this method's error, so they may not all be stable."], "on_the_method": {"known_error": "This sort of defect wasn't checked systematically, but donors' levels deeper than 0.1 eV were 0.3 eV from measured ones on average, and anion vacancies' 0.5 eV."}}, "run_times": {"this_property": ["Our DFT code, r²SCAN single point (12 atoms, 36 k-points): 10 s on 4 vCPUs (AMD EPYC).", "Our DFT code, HSE06 single point with band energies (12 atoms, 75 k-points, bands at 2 k-points): 2.3 min on 16 vCPUs (AMD EPYC).", "Our DFT code, r²SCAN single point with band energies (12 atoms, 75 k-points, bands at 4 k-points): 13 s on 4 vCPUs (AMD EPYC).", "Our DFT code, r²SCAN DFPT Γ-point phonons, permittivity and Born charges with their ground state (12 atoms, 5×5×5 k-mesh, further k-points of its own for the field's response): 69 s on 16 vCPUs (AMD EPYC).", "pydefect, finite-size charge corrections, 43 runs: 1 to 3 s each on 4 vCPUs, summing to 94 s.", "Its runs, timed or not, include those on the perfect crystal, and the semilocal search for the defect's structures."]}}